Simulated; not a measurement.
{"formula": "VFePd6", "space_group": "P4/mmm", "property": "orbital make-up of the electronic states", "method": {"name": "r²SCAN, with Löwdin's projections of the states", "program": "our DFT code", "known_error": "In our tests on 61 crystals, our DFT code and VASP agreed within 0.05 eV on a centre and 1 point on a share nine times in ten, but another choice of orbitals often changes a share by 10 to 60% of itself, and typically moves a centre by 0.1 eV, or by 0.3 for an early metal's d and 0.7 for a metal's p."}, "notes": ["Our DFT code projects the states on free atoms' orbitals, made orthogonal by Löwdin's method, and our own script averages over energy, so counts and shares are approximate.", "A shell's centre is the mean energy of the middle 80% of its filled states, over all its element's atoms, and its marks are the means around their 10% and 90% points. Its count includes its share of the bonds, so a formally empty shell has one too.", "Energies are from the Fermi level, and states are counted down to −12 eV, or −17 for V 3d. A shell may have gaps between its marks, so its centre is a mean and needn't be a level. Weight in a distant band can pull a mark far out, and the centre too.", "Densities of states are of both spins, and are converged to about 5%, except beside narrow peaks and in dips. Those at the Fermi level are averaged over about 0.1 eV, so beside a steep edge they take in its tail.", "The rest of the states lies in shells that aren't named, such as most elements' outer s, or in no orbital, as between the atoms. Most metals' empty p shells aren't projected on, so their neighbours' counts and shares take in part of that weight.", "The remaining notes are on the crystal's structure and ground state.", "r²SCAN puts the magnetic metals Cr, Fe and Co too low in energy beside many of their compounds, so one that has been made can seem unstable, most of all where that element is among its competing phases.", "r²SCAN can give a metal moments that are too large, or that the real one lacks, and can choose the wrong order."], "values": {"filled_shells": {"V 3d": {"electrons_per_atom": 3.6, "centre_eV": -1.92, "lower_mark_eV": -4.7, "upper_mark_eV": -0.2}, "Fe 3d": {"electrons_per_atom": 6.3, "centre_eV": -4.14, "lower_mark_eV": -5.5, "upper_mark_eV": -1.3}, "Pd 4d": {"electrons_per_atom": 9.3, "centre_eV": -3.0, "lower_mark_eV": -5.0, "upper_mark_eV": -0.9}}, "states_at_the_fermi_level_per_eV_per_atom": 0.62, "mean_states_per_eV_per_atom_in_ranges_from_the_fermi_level": {"−1.5 to 0 eV": 1.11, "−0.3 to 0 eV": 0.95, "0 to 0.3 eV": 0.46, "0 to 1.5 eV": 0.79}, "shares_at_the_fermi_level_percent": {"Pd 4d": 56, "V 3d": 30, "Fe 3d": 5, "the rest": 9}, "states_at_the_fermi_level_per_eV_per_atom_of_its_element": {"V 3d": 1.47, "Fe 3d": 0.27, "Pd 4d": 0.46}}, "structure": {"cell": {"a": 3.857, "c": 7.767}, "sites": [["V", "1a", 0, 0, 0], ["Fe", "1b", 0, 0, 0.5], ["Pd", "1c", 0.5, 0.5, 0], ["Pd", "1d", 0.5, 0.5, 0.5], ["Pd", "4i", 0, 0.5, 0.2495]], "relaxed_in": "r²SCAN", "starting_structure": "a calculated one from the Alexandria database"}, "ground_state": {"method": "r²SCAN", "program": "our DFT code", "energy_above_hull_meV_per_atom": 1, "magnetic_order": "ferromagnetic"}, "notes_on_the_results": {"notes": ["Within 1.5 eV of the Fermi level the density of states, per eV and atom and averaged over about 0.1 eV, is highest (1.46) at +0.70 eV. It stays above half of that from +0.43 to +1.08 eV. Within 1.5 eV of the Fermi level it is lowest (0.42) at +1.30 eV."]}, "run_times": {"this_property": ["Our DFT code, r²SCAN single point with density of states (8 atoms, 405 k-points, 2,601-point k-mesh for the density of states, spin-polarised): 30 s on 16 vCPUs (AMD EPYC)."]}}